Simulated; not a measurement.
{"formula": "InGeTe3", "space_group": "R-3", "property": "Seebeck coefficient against doping and temperature", "of": {"carriers": "electrons"}, "method": {"name": "Boltzmann equation at a constant relaxation time, on HSE06's bands with spin–orbit coupling, as our own script fitted them to its levels and r²SCAN's", "program": "The DFT code and BoltzTraP2 26.3.1", "known_error": "In our tests on 16 doped crystals with gaps under 1 eV in r²SCAN, it missed 66 measured coefficients by 20 μV/K in the median, and nine in ten by under 70."}, "notes": ["BoltzTraP2 interpolated the bands from 364 k-points that symmetry leaves distinct, and misses further points near the edges by about 2 meV.", "Each mass is that of one parabolic band with as many electrons and the same conductivity or Seebeck coefficient. Those are of the electrons alone, and count the undoped crystal's own among them.", "The values without an axis are for grains of all orientations side by side.", "While one sign of carrier conducts, the coefficient depends on how the relaxation time changes with energy, and not on its length. The second set of values has scattering in proportion to the density of states, which in doped crystals missed measurements by more, nearly always falling short, and sometimes had the wrong sign.", "The highest power factor is sought among the dopings of 10¹⁷ to 10²¹ per cm³ that give the coefficient the carriers' own sign, and leave the Fermi level within 0.5 eV of the gap.", "Doping only moves the Fermi level in the static crystal's bands, which is crude at 10²¹ per cm³. Phonon drag and polarons are left out, and whether the crystal can be so doped or so heated isn't calculated.", "The remaining notes are on the crystal's structure and ground state.", "Without spin–orbit coupling, a narrow gap in r²SCAN+rVV10 of a compound of Sb, Te, Hg or Tl can be too wide as well as too narrow.", "With spin–orbit coupling a gap in r²SCAN+rVV10 is usually too narrow, so it needn't be nearer the real one than the gap without."], "caution": "Some of these results are doubtful; see the notes after them.", "structure": {"cell": {"a": 7.144, "c": 21.591}, "sites": [["In", "6c", 0, 0, 0.1664], ["Ge", "6c", 0, 0, 0.4442], ["Te", "18f", 0.0012, 0.348, 0.4119]], "relaxed_in": "r²SCAN+rVV10", "starting_structure": "a calculated one from the Open Quantum Materials Database"}, "values": {"net_doping_per_cm3": [1e+18, 1e+19, 1e+20, 1e+21], "seebeck_coefficient_microvolt_per_K": {"300 K": [-420, -263, -133, -33], "600 K": [-587, -392, -212, -65], "900 K": [-586, -454, -263, -94]}, "seebeck_coefficient_with_scattering_by_density_of_states_microvolt_per_K": {"300 K": [-219, -58, -35, 8], "600 K": [-398, -208, -74, -2], "900 K": [-453, -305, -133, -22]}, "seebeck_coefficient_by_axis_microvolt_per_K": {"a": {"300 K": [-413, -258, -134, -35], "600 K": [-588, -394, -215, -68], "900 K": [-578, -457, -266, -96]}, "c": {"300 K": [-444, -277, -131, -22], "600 K": [-582, -387, -202, -57], "900 K": [-610, -444, -252, -86]}}, "conductivity_over_relaxation_time_1e18_per_ohm_m_s": {"300 K": [0.12, 1.1, 8.7, 50], "600 K": [0.08, 0.78, 7.1, 44], "900 K": [0.066, 0.59, 5.6, 37]}, "conductivity_over_relaxation_time_by_axis_1e18_per_ohm_m_s": {"a": {"300 K": [0.14, 1.2, 9.5, 59], "600 K": [0.089, 0.88, 8.0, 51], "900 K": [0.075, 0.67, 6.3, 44]}, "c": {"300 K": [0.087, 0.81, 7.0, 31], "600 K": [0.06, 0.59, 5.4, 28], "900 K": [0.047, 0.43, 4.0, 25]}}, "undoped_seebeck_coefficient_microvolt_per_K": {"600 K": -121, "900 K": -147}, "undoped_seebeck_coefficient_with_scattering_by_density_of_states_microvolt_per_K": {"600 K": -267, "900 K": -159}, "undoped_seebeck_coefficient_by_axis_microvolt_per_K": {"a": {"600 K": 0, "900 K": -89}, "c": {"600 K": -761, "900 K": -402}}, "undoped_conductivity_over_relaxation_time_1e18_per_ohm_m_s": {"600 K": 0.00056, "900 K": 0.026}, "undoped_conductivity_over_relaxation_time_by_axis_1e18_per_ohm_m_s": {"a": {"600 K": 0.0007, "900 K": 0.032}, "c": {"600 K": 0.00027, "900 K": 0.014}}, "undoped_carriers_of_each_sign_per_cm3": {"600 K": 3800000000000000.0, "900 K": 2.6e+17}, "fermi_level_above_the_conduction_band_bottom_eV": {"300 K": [-0.03, 0.03, 0.12, 0.3], "600 K": [-0.18, -0.06, 0.08, 0.28], "900 K": [-0.35, -0.18, 0.01, 0.25]}, "conductivity_mass_in_electron_masses": {"300 K": [0.23, 0.26, 0.33, 0.57], "600 K": [0.35, 0.36, 0.4, 0.65], "900 K": [0.48, 0.48, 0.51, 0.75]}, "seebeck_mass_in_electron_masses": {"300 K": [0.56, 0.75, 1.1, 1.1], "600 K": [1.0, 1.1, 1.1, 1.1], "900 K": [1.1, 1.1, 1.2, 1.1]}, "highest_power_factor_over_relaxation_time_1e10_W_per_m_K2_s": {"300 K": 16, "600 K": 35, "900 K": 47}, "doping_at_that_power_factor_per_cm3": {"300 K": 1e+20, "600 K": 2e+20, "900 K": 3e+20}, "seebeck_coefficient_at_that_power_factor_microvolt_per_K": {"300 K": -123, "600 K": -158, "900 K": -174}, "gap_of_these_bands_eV": 0.95}, "ground_state": {"method": "r²SCAN+rVV10", "program": "dft", "energy_above_hull_meV_per_atom": 0, "magnetic_order": "none"}, "notes_on_the_results": {"notes": ["The bands are r²SCAN's, corrected by a fit to HSE06's own levels at 34 k-points. Near the edges the fit misses a point that is left out of it by about 4 meV, on average.", "The bands have a gap of 0.95 eV, against a gap of 0.74 eV in r²SCAN with spin–orbit coupling.", "Within 0.3 eV of their bottom, the conduction bands have minima at Γ (one valley), at the zone-boundary point k = (0, 0, 1.5) (one valley, 0.05 eV higher) and at a point near k = (0.62, −0.28, 0.4) (6 valleys, 0.08 eV higher). Here k is in the reciprocal axes of the conventional cell. Valleys with a barrier of under 15 meV between them count as one.", "The undoped crystal's own electrons and holes change the coefficient by 10 μV/K or more up to 10¹⁸ per cm³ at 900 K, and the second set's often at heavier doping and lower temperature too. Those values hang on the gap, and on giving electrons and holes the same relaxation time.", "The undoped values hang on the gap, and the coefficient above all on the assumption that electrons and holes have the same relaxation time. At 600 K they hold only for a perfect crystal, since a real one's defects can outnumber so few carriers. At 300 K the gap is too wide for the sums to give them."]}, "run_times": {"this_property": ["r²SCAN single point, 2 runs (10 atoms): 7 s (50 k-points) and 13 s (128 k-points) on 4 vCPUs (AMD EPYC).", "r²SCAN single point with band energies, 2 runs (10 atoms, 81 k-points): 7 s (bands at 60 k-points) and 8 s (bands at 88 k-points) on 16 vCPUs (AMD EPYC).", "r²SCAN single point with band energies, 4 runs (10 atoms, 81 k-points): from 10 s (bands at 7 k-points) to 23 s (bands at 19 k-points) on 4 vCPUs, summing to 56 s.", "r²SCAN+SOC single point with band energies, 9 runs (10 atoms, 4×4×4 k-mesh): from 8 s (bands at 4 k-points) to 48 s (bands at 102 k-points) on 16 vCPUs (AMD EPYC), summing to 4.0 min.", "Gaussian-process model of a hybrid's correction to the bands, 3 runs: 2 s each on 4 vCPUs (AMD EPYC), summing to 6 s.", "HSE06+SOC single point with band energies, 3 runs (10 atoms, 16 k-points, light settings): from 84 s (bands at 9 k-points) to 1.7 min (bands at 12 k-points) on 32 vCPUs (AMD EPYC), summing to 4.5 min.", "BoltzTraP2, band interpolation and Boltzmann transport (10 atoms, 9 bands, 364 irreducible k-points): 13 s on 4 vCPUs (AMD EPYC).", "BoltzTraP2, band interpolation and search for valleys (10 atoms, 9 bands, 364 irreducible k-points): 9 s on 4 vCPUs (AMD EPYC).", "Together these used 3.7 vCPU-hours."]}}